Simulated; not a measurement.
{"formula": "YAuOS", "space_group": "P222_1", "property": "band gap under pressure", "method": {"name": "r²SCAN, from cells of slightly less and more volume with the shape and atoms relaxed, at 0 K", "program": "dft", "known_error": "In our tests of r²SCAN on nine mostly stiff crystals without moments, the gap's dE/d ln V was on average 1.0 eV from the measured one and its dE/dP 7 meV per GPa, though a soft crystal's error per GPa can be many times that."}, "notes": ["The slopes leave out spin–orbit coupling, which can change them.", "The remaining notes are on the crystal's structure and ground state.", "In our tests on compounds of Rh, Ir, Pd, Pt or Au with oxygen or a halogen, the gap in r²SCAN was typically 30 to 50% narrower than HSE06's, which may itself be too wide."], "caution": "Some of these results are doubtful; see the notes after them.", "values": {"gap_slope_with_pressure_meV_per_GPa": -5.0, "gap_slope_with_log_volume_eV": 0.34, "least_direct_gap_slope_with_log_volume_eV": 1.74, "hydrostatic_bulk_modulus_GPa": 68.0}, "structure": {"cell": {"a": 5.63, "b": 10.704, "c": 5.626}, "sites": [["Y", "2c", 0, 0.401, 0.25], ["Y", "2d", 0.5, 0.599, 0.25], ["Au", "2a", 0.6845, 0, 0], ["Au", "2c", 0, 0.7796, 0.25], ["O", "2b", 0.2518, 0.5, 0], ["O", "2b", 0.7519, 0.5, 0], ["S", "4e", 0.2941, 0.2134, 0.4627]], "relaxed_in": "r²SCAN", "starting_structure": "a calculated one from the Open Quantum Materials Database"}, "ground_state": {"method": "r²SCAN", "program": "dft", "energy_above_hull_meV_per_atom": 84, "band_gap_eV": 2.36, "band_gap_with_spin_orbit_eV": 2.27, "magnetic_order": "none"}, "notes_on_the_results": {"notes": ["With 2% less and more volume (steps of 0.02 in ln V), and the shape and atoms relaxed, the pressure changes by +1.42 and −1.30 GPa, which is a bulk modulus of 68.0 GPa. Each 1% of volume changes a by 0.42%, b by 0.17% and c by 0.42%.", "The r²SCAN gap changes by −7 meV when squeezed and by +7 meV when stretched, so dE/d ln V is 0.34 eV and dE/dP is −5.0 meV per GPa.", "The least direct gap changes by −36 meV when squeezed and by +34 meV when stretched, so its dE/d ln V is 1.74 eV and its dE/dP is −25.6 meV per GPa.", "A slope of under 1 eV in the volume is within the method's error, so even its sign is unsure.", "The remaining notes are on the crystal's structure and ground state.", "The crystal's relaxation began in space group P2_1 with 16 atoms in the primitive cell, and ended within 0.03 Å of the higher symmetry of space group P222_1."]}, "run_times": {"this_property": ["r²SCAN relaxation in a fixed cell, 7 runs (16 atoms, 120 k-points): from 21 s (3 steps) to 38 s (5 steps) on 16 vCPUs (AMD EPYC), summing to 3.5 min.", "r²SCAN single point with band energies (16 atoms, 36 k-points, bands at 29 k-points): 28 s on 4 vCPUs (AMD EPYC).", "r²SCAN single point with band energies, 2 runs (16 atoms, 36 k-points, bands at 46 k-points): 12 to 13 s each on 16 vCPUs (AMD EPYC).", "Together these used 65 vCPU-minutes."]}}